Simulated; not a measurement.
{"subject": "A step of wet etching: the Si–C bond of Si(OH)₃–CH₃, attacked in water by HF₂⁻, with 6 further water molecules", "context": "The cluster is a free molecule that stands for one site of a low-k organosilicate, with no lattice to hold it. The etchant is met in buffered and dilute HF. Clusters and etchants are crossed systematically, so this needn't be a workable etch, and one step's rate isn't a film's etch rate.", "cluster_smiles": "O[Si:1](O)(O)[CH3:2]", "etchant_smiles": "[F-:3].F", "numbered_atoms": "1 is the centre, 2 leaves it, and 3 or an atom like it attacks. Protons on N, O, S and halogens are free to move, so the names are of the starting forms.", "total_charge": -1, "method": {"search": "A learned potential (OrbMol-v2), with a correction for the solvent that we fitted to DFT, searched at random for the complexes, intermediates and saddles, with protons passing directly or by way of the other molecules. It kept only paths on which the named etchant breaks the named bond, though a water may bind the centre too, and which leave the cluster's other bonds whole. So an attack by another of the molecules, on another bond or on a capping group may be faster. Most of that search ran on a quicker network that we taught to copy the potential, which then refined the lowest. All structures are closed shells, so no path by way of radicals, or of the solid's own electrons and holes, was searched.", "structures_and_vibrations": "B3LYP-D4 in PySCF, in a C-PCM continuum of water with SMD's radii (but at least 2 Å for metals), then converged the lowest candidates, followed each saddle downhill to both its ends by relaxations in short steps, and gave the vibrations, by differences of its forces. Its basis is def2-SVP on H to F, and def2-TZVP on heavier atoms without the main groups' f functions, with diffuse functions on N, chalcogens and halogens. Every structure, vibration and energy here is from DFT or beyond. ", "energies": "Final energies are single points by PySCF, in the def2-TZVPD basis with density fitting, in SMD's continuum of water at 25 °C, with SMD18's radii for Br and I and at least 2 Å for each metal. Elements past Kr have def2's scalar-relativistic core potentials, and there is no other relativity, no spin–orbit coupling and no counterpoise correction. The second continuum is C-PCM, with 1.2 times the van der Waals radii (1.32 Å for H, and at least 2.4 Å for metals) and no surface tensions. The values in a vacuum are on the same structures. There most ions with two or more negative charges don't bind their last electrons, which only the basis holds in. CCSD(T) is a composite estimate of its basis limit in a vacuum, with ωB97M-V's solvation energy added: Hartree–Fock in quadruple zeta, MP2's correlation extrapolated from triple and quadruple zeta (both by PySCF), and Psi4's DLPNO-CCSD(T) less its local MP2 in triple zeta, with its normal cut-offs, but for a tight one on pairs and looser ones on triples. The bases are jun-cc-pV(n+d)Z for H, B to F and Al to Cl, cc-pwCVnZ for the d block, and aug-cc-pwCVnZ less its highest diffuse shell for the heavier p block, with core potentials from Cu on. The d block's outer cores and the heavier p block's d shells are correlated, and other cores are frozen. On 14 small reactions of ours, the local approximation was 0.014 eV (0.6% of their mean size) from canonical CCSD(T) on average, and at most 0.04 eV (3%), and bound every complex a little too weakly.", "charges_and_bond_orders": "Charges, Wiberg's bond orders (both in intrinsic atomic orbitals) and frontier levels are ωB97M-V's in SMD. Atoms are numbered by their lines in that point's own structure, and angles are in degrees.", "free_energies": "A free energy adds to each method's energy the zero-point and thermal terms of a rigid rotor and harmonic oscillator, with Grimme's free-rotor entropy for soft modes, at 1 mol/L. Each state is the lowest arrangement that was found for it, with no symmetry number or entropy of conformers, so values are for one bond. Changes of conformer and of hydrogen bonds, the moves of protons away from an intermediate's centre or within the reactants' and products' complexes, and a metal's uptake of water are all taken to be fast.", "barriers_and_rates": "The barrier is the largest rise in free energy along the path, from the separate reactants, their complex, or any intermediate that is reached before that rise's top. B3LYP-D4, with estimated thermal terms, judges which minima off the path are so reached. But where such a minimum seemed deep enough to raise the barrier, and its way in lay within about 30 kJ/mol of that top, ωB97M-V at 25 °C settles it for all methods. Every method's barrier is along the path that is lowest by ωB97M-V, which needn't be its own lowest. Rates are Eyring's, with no tunnelling or recrossing. The continuum is that of pure water at 25 °C at every temperature, which is a rough stand-in for a hot or concentrated bath, and its own entropy is counted in the energy. Bringing molecules together costs a gas's entropy here, so a barrier from the separate reactants probably grows too fast with temperature, by roughly 15 kJ/mol in 100 K, and these rates give no reliable activation energy."}, "known_errors": "These calculations missed their check against measurements, in every method. On 31 measured rates of molecules in water, ωB97M-V's barriers are 13 kJ/mol (17%) off on average, which is over a hundredfold in rate. It orders 49 of 53 clearly different pairs of molecules' rates rightly, but its differences are about as far off as the measured ones are large. Against 19 etch rates of Si, Ge and their compounds, each taken as one site's barrier, it's 27 kJ/mol (30%) off, and orders only 16 of 21 clear pairs rightly, so it doesn't predict selectivities. Its 22 activation energies are 30 kJ/mol (51%) too low on average. No molecule tested an oxidation, fluoride's attack on Si, or any bond of Si or Ge but Si–O, and nothing tested HfO₂, ZrO₂, a low-k film or any III–V compound but AlN. In our own tests, three new searches in place of the one, with an earlier and less thorough way of following them up, moved 102 barriers by 4 kJ/mol (6%) on average, 13 of them by over 10, and by at most 26. Converging and vibrating the structures again in a triple-zeta basis on every atom moved 21 smaller cases' barriers by 1.2 kJ/mol (1.4%) on average, and by at most 4. The forces leave out the grid's response. Adding it, on a finer grid, moved 34 structures' free energies by 0.3 kJ/mol on average (0.4% of a typical barrier), and by at most 3.", "separate_reactants": {"about": "The zero of every level is the cluster alone at 1 mol/L, and the etchant together with its waters at 1 mol/L, each in the continuum.", "cluster": {"centre": "Si2", "centre's_charge": 1.86, "centre's_neighbours": [{"atoms": "Si2–C1", "group": "CH₃, which leaves", "length_ang": 1.842, "bond_order": 0.79, "charge": -0.95}, {"atoms": "Si2–O3", "group": "OH", "length_ang": 1.65, "bond_order": 0.74, "charge": -0.92, "hydrogen_bonds_accepted": 0, "angle_from_the_leaving_atom": 114}, {"atoms": "Si2–O4", "group": "OH", "length_ang": 1.65, "bond_order": 0.74, "charge": -0.92, "hydrogen_bonds_accepted": 0, "angle_from_the_leaving_atom": 114}, {"atoms": "Si2–O5", "group": "OH", "length_ang": 1.651, "bond_order": 0.75, "charge": -0.92, "hydrogen_bonds_accepted": 0, "angle_from_the_leaving_atom": 106}], "highest_filled_eV": -11.13, "lowest_empty_eV": 0.699}, "etchant_with_its_waters": {"molecules": "HF₂⁻ + 6 H₂O", "highest_filled_eV": -11.17}}, "mechanism": "associative: the centre takes a new group, and the bond breaks afterwards", "lowest_path_found": [{"point": "the reactants' complex", "molecules": "SiCH₆O₃ + HF + F⁻ + 6 H₂O", "free_energy_at_25_C_kJ_per_mol": {"ωB97M-V": 12.7, "PBE0-D3(BJ)": 3.7, "r²SCAN-D4": 2.3, "LC-ωPBE-D3(BJ)": 9.2, "ωB97M-V in C-PCM": 11.4}, "energy_without_thermal_terms_by_ωB97M-V_kJ_per_mol": -44.8, "centre": "Si2", "centre's_charge": 1.83, "centre's_neighbours": [{"atoms": "Si2–C5", "group": "CH₃, which leaves", "length_ang": 1.843, "bond_order": 0.81, "charge": -0.94}, {"atoms": "Si2–O1", "group": "OH", "length_ang": 1.651, "bond_order": 0.74, "charge": -0.92, "hydrogen_bonds_accepted": 1, "angle_from_the_leaving_atom": 109}, {"atoms": "Si2–O3", "group": "OH", "length_ang": 1.657, "bond_order": 0.72, "charge": -0.91, "hydrogen_bonds_accepted": 1, "angle_from_the_leaving_atom": 112}, {"atoms": "Si2–O4", "group": "OH", "length_ang": 1.644, "bond_order": 0.77, "charge": -0.94, "hydrogen_bonds_accepted": 0, "angle_from_the_leaving_atom": 110}]}, {"point": "saddle 1", "what": "Between the two ends of its descents, Si2–F6 forms.", "unstable_mode_per_cm": "155i", "that_mode_mostly_changes": ["Si2–F6"], "free_energy_at_25_C_kJ_per_mol": {"ωB97M-V": 70.2, "PBE0-D3(BJ)": 69.8, "r²SCAN-D4": 64.7, "LC-ωPBE-D3(BJ)": 69.2, "ωB97M-V in C-PCM": 76.0}, "energy_without_thermal_terms_by_ωB97M-V_kJ_per_mol": 11.4, "centre": "Si2", "centre's_charge": 1.83, "centre's_neighbours": [{"atoms": "Si2–C5", "group": "CH₃, which leaves", "length_ang": 1.856, "bond_order": 0.79, "charge": -0.93}, {"atoms": "Si2–O1", "group": "OH", "length_ang": 1.657, "bond_order": 0.74, "charge": -0.92, "hydrogen_bonds_accepted": 0, "angle_from_the_leaving_atom": 116}, {"atoms": "Si2–O3", "group": "OH", "length_ang": 1.664, "bond_order": 0.71, "charge": -0.88, "hydrogen_bonds_accepted": 1, "angle_from_the_leaving_atom": 120}, {"atoms": "Si2–O4", "group": "OH", "length_ang": 1.707, "bond_order": 0.62, "charge": -0.86, "hydrogen_bonds_accepted": 2, "angle_from_the_leaving_atom": 104}, {"atoms": "Si2–F6", "group": "F", "length_ang": 2.335, "bond_order": 0.17, "charge": -0.73, "hydrogen_bonds_accepted": 1, "angle_from_the_leaving_atom": 84}]}, {"point": "intermediate 1", "what": "an adduct", "molecules": "SiCH₆O₃F⁻ + HF + 6 H₂O", "free_energy_at_25_C_kJ_per_mol": {"ωB97M-V": 45.2, "PBE0-D3(BJ)": 48.7, "r²SCAN-D4": 43.9, "LC-ωPBE-D3(BJ)": 48.5, "ωB97M-V in C-PCM": 46.7}, "energy_without_thermal_terms_by_ωB97M-V_kJ_per_mol": -12.1, "centre": "Si2", "centre's_charge": 1.81, "centre's_neighbours": [{"atoms": "Si2–C5", "group": "CH₃, which leaves", "length_ang": 1.872, "bond_order": 0.78, "charge": -0.92}, {"atoms": "Si2–O1", "group": "OH", "length_ang": 1.887, "bond_order": 0.43, "charge": -0.79, "hydrogen_bonds_accepted": 2, "angle_from_the_leaving_atom": 91}, {"atoms": "Si2–O3", "group": "OH", "length_ang": 1.676, "bond_order": 0.71, "charge": -0.89, "hydrogen_bonds_accepted": 1, "angle_from_the_leaving_atom": 120}, {"atoms": "Si2–O4", "group": "OH", "length_ang": 1.691, "bond_order": 0.69, "charge": -0.88, "hydrogen_bonds_accepted": 1, "angle_from_the_leaving_atom": 122}, {"atoms": "Si2–F6", "group": "F", "length_ang": 1.748, "bond_order": 0.46, "charge": -0.63, "hydrogen_bonds_accepted": 1, "angle_from_the_leaving_atom": 93}]}, {"point": "saddle 2", "what": "Between the two ends of its descents, Si2–C5 breaks and H20 moves from F7 to C5.", "unstable_mode_per_cm": "1107i", "that_mode_mostly_changes": ["F7–H20", "C5–H20"], "free_energy_at_25_C_kJ_per_mol": {"ωB97M-V": 149.1, "PBE0-D3(BJ)": 154.0, "r²SCAN-D4": 139.0, "LC-ωPBE-D3(BJ)": 156.6, "ωB97M-V in C-PCM": 153.2}, "energy_without_thermal_terms_by_ωB97M-V_kJ_per_mol": 91.2, "centre": "Si2", "centre's_charge": 1.86, "centre's_neighbours": [{"atoms": "Si2–C5", "group": "CH₃, which leaves", "length_ang": 2.173, "bond_order": 0.4, "charge": -0.94}, {"atoms": "Si2–O1", "group": "OH", "length_ang": 1.664, "bond_order": 0.7, "charge": -0.89, "hydrogen_bonds_accepted": 1, "angle_from_the_leaving_atom": 89}, {"atoms": "Si2–O3", "group": "OH", "length_ang": 1.671, "bond_order": 0.71, "charge": -0.91, "hydrogen_bonds_accepted": 0, "angle_from_the_leaving_atom": 95}, {"atoms": "Si2–O4", "group": "OH", "length_ang": 1.672, "bond_order": 0.71, "charge": -0.92, "hydrogen_bonds_accepted": 0, "angle_from_the_leaving_atom": 84}, {"atoms": "Si2–F6", "group": "F", "length_ang": 1.736, "bond_order": 0.48, "charge": -0.63, "hydrogen_bonds_accepted": 1, "angle_from_the_leaving_atom": 176}], "other_changing_bonds": [{"atoms": "C5–H20", "length_ang": 1.405, "bond_order": 0.38}, {"atoms": "F7–H20", "length_ang": 1.174, "bond_order": 0.39}]}, {"point": "the products' complex", "molecules": "SiH₃O₃F + CH₄ + F⁻ + 6 H₂O", "free_energy_at_25_C_kJ_per_mol": {"ωB97M-V": -90.4, "PBE0-D3(BJ)": -84.8, "r²SCAN-D4": -97.1, "LC-ωPBE-D3(BJ)": -84.3, "ωB97M-V in C-PCM": -93.0}, "energy_without_thermal_terms_by_ωB97M-V_kJ_per_mol": -141.1, "centre": "Si2", "centre's_charge": 1.98, "centre's_neighbours": [{"atoms": "Si2–C5", "group": "CH₄, which leaves", "length_ang": 3.943, "bond_order": 0, "charge": -0.67}, {"atoms": "Si2–O1", "group": "OH", "length_ang": 1.622, "bond_order": 0.77, "charge": -0.93, "hydrogen_bonds_accepted": 1}, {"atoms": "Si2–O3", "group": "OH", "length_ang": 1.623, "bond_order": 0.78, "charge": -0.94, "hydrogen_bonds_accepted": 0}, {"atoms": "Si2–O4", "group": "OH", "length_ang": 1.623, "bond_order": 0.78, "charge": -0.94, "hydrogen_bonds_accepted": 0}, {"atoms": "Si2–F7", "group": "F", "length_ang": 1.613, "bond_order": 0.61, "charge": -0.59, "hydrogen_bonds_accepted": 0}]}], "barrier": {"at_25_C_kJ_per_mol": {"ωB97M-V": 149.1, "PBE0-D3(BJ)": 154.0, "r²SCAN-D4": 139.0, "LC-ωPBE-D3(BJ)": 156.6, "ωB97M-V in C-PCM": 153.2}, "range_over_the_methods_kJ_per_mol": 17.6, "that_range_as_percent_of_ωB97M-V's_barrier": 12, "by_ωB97M-V_it_runs": "from the separate reactants to saddle 2", "its_parts_by_ωB97M-V_kJ_per_mol": {"energy_in_a_vacuum": 66.1, "the_continuum": 25.1, "zero_point_energy": 4.3, "thermal_enthalpy": -0.1, "minus_T_times_entropy": 53.7}, "the_same_rise_by_the_structures'_B3LYP-D4_kJ_per_mol": 174.1}, "rates": [{"celsius": 25, "barrier_by_ωB97M-V_kJ_per_mol": 149.1, "log10_of_the_rate_per_second_with_1_mol_per_L_of_etchant": {"ωB97M-V": -13.3, "PBE0-D3(BJ)": -14.2, "r²SCAN-D4": -11.6, "LC-ωPBE-D3(BJ)": -14.6, "ωB97M-V in C-PCM": -14.0}, "log10_of_the_dilute_rate_constant_from_the_separate_reactants_by_ωB97M-V_L_per_mol_s": -13.3}, {"celsius": 80, "barrier_by_ωB97M-V_kJ_per_mol": 159.5, "log10_of_the_rate_per_second_with_1_mol_per_L_of_etchant": {"ωB97M-V": -10.7, "PBE0-D3(BJ)": -11.4, "r²SCAN-D4": -9.2, "LC-ωPBE-D3(BJ)": -11.8, "ωB97M-V in C-PCM": -11.3}}], "another_path": {"mechanism": "associative: the centre takes a new group, and the bond breaks afterwards", "points": ["the reactants' complex", {"point": "saddle 3", "what": "Between the two ends of its descents, Si2–F6 forms and H15 moves from F7 to O3.", "unstable_mode_per_cm": "195i", "that_mode_mostly_changes": ["Si2–F6"], "free_energy_at_25_C_kJ_per_mol": {"ωB97M-V": 82.2, "PBE0-D3(BJ)": 82.7, "r²SCAN-D4": 80.1, "LC-ωPBE-D3(BJ)": 84.7, "ωB97M-V in C-PCM": 81.5}, "energy_without_thermal_terms_by_ωB97M-V_kJ_per_mol": 25.3, "centre": "Si2", "centre's_charge": 1.83, "centre's_neighbours": [{"atoms": "Si2–C5", "group": "CH₃, which leaves", "length_ang": 1.846, "bond_order": 0.81, "charge": -0.93}, {"atoms": "Si2–O1", "group": "OH", "length_ang": 1.674, "bond_order": 0.69, "charge": -0.87, "hydrogen_bonds_accepted": 2, "angle_from_the_leaving_atom": 115}, {"atoms": "Si2–O3", "group": "OH", "length_ang": 1.702, "bond_order": 0.62, "charge": -0.82, "hydrogen_bonds_accepted": 1, "angle_from_the_leaving_atom": 104}, {"atoms": "Si2–O4", "group": "OH", "length_ang": 1.655, "bond_order": 0.74, "charge": -0.89, "hydrogen_bonds_accepted": 1, "angle_from_the_leaving_atom": 119}, {"atoms": "Si2–F6", "group": "F", "length_ang": 2.388, "bond_order": 0.16, "charge": -0.81, "hydrogen_bonds_accepted": 0, "angle_from_the_leaving_atom": 89}], "other_changing_bonds": [{"atoms": "O3–H15", "length_ang": 1.279, "bond_order": 0.35}, {"atoms": "F7–H15", "length_ang": 1.086, "bond_order": 0.47}]}, {"point": "intermediate 2", "what": "an adduct", "molecules": "SiCH₇O₃F + F⁻ + 6 H₂O", "free_energy_at_25_C_kJ_per_mol": {"ωB97M-V": 34.6, "PBE0-D3(BJ)": 38.5, "r²SCAN-D4": 32.8, "LC-ωPBE-D3(BJ)": 40.3, "ωB97M-V in C-PCM": 35.0}, "energy_without_thermal_terms_by_ωB97M-V_kJ_per_mol": -39.6, "centre": "Si2", "centre's_charge": 1.83, "centre's_neighbours": [{"atoms": "Si2–C5", "group": "CH₃, which leaves", "length_ang": 1.866, "bond_order": 0.78, "charge": -0.93}, {"atoms": "Si2–O1", "group": "OH", "length_ang": 1.7, "bond_order": 0.65, "charge": -0.85, "hydrogen_bonds_accepted": 2, "angle_from_the_leaving_atom": 118}, {"atoms": "Si2–O3", "group": "OH₂", "length_ang": 1.984, "bond_order": 0.35, "charge": -0.73, "hydrogen_bonds_accepted": 0, "angle_from_the_leaving_atom": 87}, {"atoms": "Si2–O4", "group": "OH", "length_ang": 1.655, "bond_order": 0.76, "charge": -0.93, "hydrogen_bonds_accepted": 0, "angle_from_the_leaving_atom": 123}, {"atoms": "Si2–F6", "group": "F", "length_ang": 1.711, "bond_order": 0.5, "charge": -0.66, "hydrogen_bonds_accepted": 0, "angle_from_the_leaving_atom": 96}]}, {"point": "saddle 4", "what": "Between the two ends of its descents, Si2–C5 breaks and H20 moves from O1 to C5.", "unstable_mode_per_cm": "1029i", "that_mode_mostly_changes": ["C5–H20"], "free_energy_at_25_C_kJ_per_mol": {"ωB97M-V": 152.9, "PBE0-D3(BJ)": 156.4, "r²SCAN-D4": 143.6, "LC-ωPBE-D3(BJ)": 161.7, "ωB97M-V in C-PCM": 158.1}, "energy_without_thermal_terms_by_ωB97M-V_kJ_per_mol": 97.0, "centre": "Si2", "centre's_charge": 1.87, "centre's_neighbours": [{"atoms": "Si2–C5", "group": "CH₃, which leaves", "length_ang": 2.212, "bond_order": 0.39, "charge": -0.95}, {"atoms": "Si2–O1", "group": "OH", "length_ang": 1.652, "bond_order": 0.74, "charge": -0.94, "hydrogen_bonds_accepted": 0, "angle_from_the_leaving_atom": 89}, {"atoms": "Si2–O3", "group": "OH", "length_ang": 1.669, "bond_order": 0.71, "charge": -0.91, "hydrogen_bonds_accepted": 0, "angle_from_the_leaving_atom": 87}, {"atoms": "Si2–O4", "group": "OH", "length_ang": 1.68, "bond_order": 0.68, "charge": -0.88, "hydrogen_bonds_accepted": 1, "angle_from_the_leaving_atom": 93}, {"atoms": "Si2–F6", "group": "F", "length_ang": 1.723, "bond_order": 0.48, "charge": -0.62, "hydrogen_bonds_accepted": 1, "angle_from_the_leaving_atom": 176}], "other_changing_bonds": [{"atoms": "C5–H20", "length_ang": 1.437, "bond_order": 0.36}]}, "the products' complex"], "barrier_at_25_C_kJ_per_mol": {"ωB97M-V": 152.9, "PBE0-D3(BJ)": 156.4, "r²SCAN-D4": 143.6, "LC-ωPBE-D3(BJ)": 161.7, "ωB97M-V in C-PCM": 158.1}}, "net_reaction": {"about": "That bond's reaction with the neutral reagent, between separate molecules in the continuum with no explicit water, each at 1 mol/L but for water, which is pure. Against eight measured equilibria, ωB97M-V's net reactions are 28 kJ/mol (109%) too favourable for the four in which HF replaces a borate's OH, and 6 (47%) off on average for the rest. Against the NBS tables (Wagman et al., J. Phys. Chem. Ref. Data 11, Suppl. 2, 1982), ωB97M-V in SMD hydrates a lone HF 14 kJ/mol (43%) too weakly, and a water 4 kJ/mol (16%) too strongly, which by itself makes the side with HF too high.", "smiles": "C[Si](O)(O)O + F >> C + O[Si](O)(O)F", "free_energy_at_25_C_kJ_per_mol": {"ωB97M-V": -133.4, "PBE0-D3(BJ)": -126.5, "r²SCAN-D4": -139.9, "LC-ωPBE-D3(BJ)": -127.5, "CCSD(T)": -135.2, "ωB97M-V in C-PCM": -139.3}, "energy_without_thermal_terms_by_ωB97M-V_kJ_per_mol": -130.0}, "other_saddles_or_held_points": {"about": "These are the structures' own B3LYP-D4 energies, with no thermal terms, above the reactants' complex. None is on the paths above.", "list": [{"between": ["an adduct", "an adduct"], "is_a_saddle": true, "energy_kJ_per_mol": 118.6, "changing_bonds_ang": ["O–H 1.21", "O–H 1.21"]}, {"between": ["the reactants' complex", "an adduct"], "is_a_saddle": true, "energy_kJ_per_mol": 118.9, "changing_bonds_ang": ["Si–O 2.14", "F–H 1.23", "O–H 1.13"]}, {"between": ["the products' complex", "an intermediate with the bond broken and nothing in its place"], "is_a_saddle": false, "energy_kJ_per_mol": 138.9, "changing_bonds_ang": ["Si–F 3.28"]}, {"between": ["an adduct", "a side reaction's product"], "is_a_saddle": true, "energy_kJ_per_mol": 150.0, "changing_bonds_ang": ["O–H 1.52", "Si–O 2.38", "O–H 1.03"]}, {"between": ["the reactants' complex", "an intermediate with the bond broken and nothing in its place"], "is_a_saddle": true, "energy_kJ_per_mol": 203.1, "changing_bonds_ang": ["O–H 1.03", "Si–C 2.01", "C–H 1.27", "F–H 1.43", "F–H 1.47", "O–H 1.45", "O–H 1.02"]}]}, "starts_in_the_search": 7609, "series": ["Si–CH₃, with OH or F on the centre, in which what changes is the number of F groups on the centre", "Si–CH₃, with OH or OSiH₃ on the centre, in which what changes is the number of OSiH₃ groups on the centre", "Si–CH₃, with OH or CH₃ on the centre, in which what changes is the number of CH₃ groups on the centre", "Si(OH)₃ bound to an organic group, in which what changes is the group that leaves", "Si(OH)₃ bound to a bridging C, in which what changes is the group that leaves", "Si(OH)₃–CH₃ with each etchant"], "structures_ang": {"the separate cluster": ["C -1.303 -0.130 0.599", "Si 0.368 -0.042 -0.171", "O 1.531 -0.867 0.659", "O 0.465 -0.794 -1.636", "O 0.737 1.563 -0.290", "H -1.301 0.343 1.595", "H -1.620 -1.178 0.714", "H -2.048 0.391 -0.025", "H 1.711 -0.606 1.575", "H -0.128 -0.497 -2.342", "H 1.587 1.818 -0.679"], "the reactants' complex": ["O 0.154 -0.730 1.526", "Si -1.406 -0.206 1.405", "O -1.477 1.032 0.306", "O -2.386 -1.396 0.833", "C -1.983 0.319 3.075", "F 1.592 2.064 -2.342", "F 1.190 -1.612 -0.688", "O 0.645 2.660 0.152", "O 0.598 -0.058 -2.664", "O 2.266 1.100 1.776", "O 3.495 -0.373 -0.250", "O -1.131 -2.837 -1.113", "O -2.021 0.428 -2.292", "H 0.577 -1.081 0.690", "H 1.147 1.092 -2.491", "H -2.022 -1.945 0.090", "H -1.366 1.151 3.450", "H -3.029 0.662 3.034", "H -1.919 -0.511 3.796", "H -0.388 0.072 -2.590", "H 1.286 2.193 0.742", "H 1.001 2.518 -0.752", "H -1.425 -2.574 -1.998", "H 1.515 0.477 1.886", "H -0.225 -2.448 -1.020", "H 2.823 0.643 1.103", "H 2.678 -0.903 -0.432", "H -1.917 0.647 -1.332", "H -0.703 1.666 0.259", "H 4.152 -1.017 0.053", "H 0.845 -0.658 -1.900", "H -2.565 -0.374 -2.310"], "saddle 1": ["O 2.934 1.799 -0.191", "Si 1.479 1.007 -0.202", "O 1.516 -0.589 0.265", "O 0.817 1.575 1.265", "C 0.269 1.557 -1.497", "F 2.520 -0.054 -2.003", "F -1.668 -0.891 3.060", "O -0.414 -2.354 1.146", "O 0.646 -1.472 -3.068", "O -1.516 -1.903 -1.365", "O -1.788 0.992 1.646", "O 0.877 0.052 3.675", "O -2.897 0.273 -0.595", "H 3.465 1.543 -0.963", "H 1.941 -1.106 -0.441", "H 0.877 2.531 1.416", "H 0.780 1.870 -2.417", "H -0.334 2.399 -1.122", "H -0.420 0.739 -1.752", "H 1.049 -2.314 -3.326", "H -1.149 -2.134 -0.478", "H 0.298 -1.711 0.929", "H -0.925 -1.911 1.860", "H 1.397 -0.927 -2.684", "H -0.729 -1.738 -1.938", "H -2.378 -0.500 -0.955", "H -1.765 0.083 2.327", "H -0.837 1.242 1.474", "H -0.008 -0.356 3.574", "H 0.966 0.593 2.864", "H -2.202 0.728 0.755", "H -2.802 0.975 -1.257"], "intermediate 1": ["O 1.208 -0.654 1.653", "Si 1.262 0.101 -0.075", "O 0.216 1.307 0.435", "O 0.590 -1.344 -0.637", "C 3.110 0.362 0.071", "F 1.223 0.677 -1.725", "F -0.705 -1.630 2.653", "O -3.327 0.741 -0.157", "O 2.857 -2.920 1.756", "O -1.875 0.805 2.117", "O -1.990 -1.140 -1.761", "O -1.542 2.544 -1.353", "O -0.863 0.769 -3.470", "H 1.598 -0.078 2.328", "H -0.254 1.810 -0.272", "H 0.523 -2.052 0.020", "H 3.483 1.100 -0.653", "H 3.626 -0.593 -0.127", "H 3.404 0.681 1.083", "H 0.163 -1.186 2.189", "H -4.285 0.780 -0.023", "H -2.916 0.721 0.749", "H 2.293 -2.114 1.724", "H 3.562 -2.741 1.117", "H -1.664 -0.099 2.428", "H -1.076 1.039 1.580", "H -1.112 -1.237 -1.329", "H -2.498 -0.538 -1.173", "H -2.277 2.026 -0.955", "H -1.353 2.062 -2.188", "H -1.374 0.061 -3.012", "H -0.007 0.740 -2.993"], "saddle 2": ["O 0.260 0.094 -1.055", "Si -1.072 -0.845 -1.390", "O -1.883 -1.780 -0.268", "O -1.690 -0.828 -2.944", "C -2.324 0.907 -1.102", "F -0.081 -2.227 -1.739", "F -1.530 0.558 1.310", "O 2.385 0.577 2.002", "O 1.219 -3.159 0.543", "O 2.716 -0.912 -0.334", "O 0.719 2.755 -1.106", "O 0.450 2.442 1.635", "O 0.285 -1.266 2.348", "H 1.135 -0.350 -0.926", "H -2.531 -1.318 0.280", "H -1.371 -1.573 -3.476", "H -2.505 1.793 -0.464", "H -1.883 1.362 -1.999", "H -3.321 0.510 -1.341", "H -1.782 0.631 0.165", "H 3.041 0.856 2.658", "H 1.752 1.338 1.899", "H 0.821 -2.546 1.208", "H 0.694 -3.002 -0.265", "H 2.724 -0.358 0.479", "H 2.381 -1.781 -0.022", "H 0.500 1.790 -1.170", "H -0.031 3.210 -1.516", "H 0.563 2.699 0.689", "H -0.302 1.811 1.606", "H 1.076 -0.684 2.346", "H -0.413 -0.704 1.950"], "the products' complex": ["O 1.388 0.174 -0.132", "Si 0.931 1.650 0.363", "O -0.309 1.610 1.408", "O 0.679 2.706 -0.843", "C 1.624 -0.139 3.808", "F 0.384 -0.834 -2.213", "F 2.193 2.256 1.164", "O 0.503 -2.224 1.142", "O -1.650 2.352 -2.102", "O 0.081 1.087 -4.055", "O -1.692 -0.683 1.406", "O -2.072 -0.197 -1.351", "O 0.135 -3.308 -1.386", "H 1.014 -0.206 -0.995", "H -0.849 0.777 1.482", "H -0.198 2.658 -1.313", "H 0.574 -0.443 3.695", "H 2.169 -0.370 2.882", "H 2.079 -0.685 4.647", "H 1.673 0.942 4.001", "H 0.376 -2.724 0.300", "H 0.975 -1.416 0.851", "H -1.935 1.455 -1.772", "H -2.393 2.953 -1.944", "H -0.543 1.667 -3.582", "H 0.235 0.353 -3.414", "H -2.305 -0.932 2.114", "H -0.969 -1.367 1.397", "H -1.191 -0.498 -1.679", "H -2.047 -0.365 -0.385", "H 0.262 -2.408 -1.787", "H 0.878 -3.840 -1.708"], "saddle 3": ["O -0.501 -1.379 -0.650", "Si -1.589 -0.701 0.425", "O -0.724 0.692 0.882", "O -1.668 -1.424 1.912", "C -3.135 -0.031 -0.328", "F -2.404 -2.902 -0.009", "F 1.351 0.739 2.015", "O 2.933 0.439 -1.775", "O 0.435 -1.306 3.770", "O 2.387 2.507 0.003", "O 0.274 0.322 -2.711", "O -0.214 2.457 -0.990", "O 2.188 -1.348 0.238", "H -0.867 -2.264 -0.863", "H 0.385 0.702 1.520", "H -2.026 -2.322 1.751", "H -2.873 0.706 -1.104", "H -3.754 -0.815 -0.782", "H -3.729 0.491 0.440", "H 0.941 -0.590 3.345", "H 2.082 0.438 -2.263", "H 2.791 -0.252 -1.087", "H -0.332 -1.411 3.167", "H 2.157 1.990 0.798", "H 0.709 2.626 -0.679", "H 2.674 1.820 -0.648", "H -0.042 -0.377 -2.094", "H -0.099 0.105 -3.578", "H -0.614 1.404 0.171", "H -0.098 1.828 -1.738", "H 1.269 -1.455 -0.091", "H 2.094 -0.690 0.953"], "intermediate 2": ["O -0.553 -1.360 -0.989", "Si -1.809 -1.155 0.138", "O -0.766 0.394 0.805", "O -1.626 -1.851 1.628", "C -3.163 0.069 -0.253", "F -2.630 -2.535 -0.452", "F 1.535 0.230 1.945", "O 2.945 0.452 -1.782", "O -0.076 -0.840 3.702", "O 2.362 2.220 0.344", "O 0.283 0.609 -2.725", "O -0.186 2.489 -0.747", "O 2.091 -1.505 0.010", "H -0.693 -2.144 -1.543", "H 0.132 0.278 1.241", "H -1.112 -1.407 2.340", "H -2.785 0.868 -0.911", "H -4.021 -0.409 -0.748", "H -3.518 0.553 0.670", "H 0.641 -0.448 3.138", "H 2.100 0.561 -2.267", "H 2.751 -0.301 -1.173", "H 0.331 -1.601 4.142", "H 2.100 1.533 1.004", "H 0.725 2.538 -0.368", "H 2.677 1.689 -0.423", "H -0.069 -0.123 -2.162", "H -0.109 0.486 -3.602", "H -0.656 1.182 0.197", "H -0.064 1.979 -1.580", "H 1.187 -1.543 -0.369", "H 1.977 -0.908 0.790"], "saddle 4": ["O 0.291 0.694 -1.246", "Si -1.022 -0.288 -1.455", "O -1.673 -0.461 -2.982", "O -1.778 -1.124 -0.210", "C -2.347 1.470 -1.232", "F -0.057 -1.687 -1.741", "F -1.278 1.491 1.101", "O 2.510 1.025 1.843", "O 1.847 -2.893 -0.274", "O 2.798 -0.248 -0.589", "O -0.290 -2.652 1.566", "O 0.883 3.176 1.025", "O 0.186 -0.185 2.737", "H 1.172 0.266 -1.115", "H -2.335 0.188 -3.251", "H -2.443 -0.633 0.291", "H -2.652 2.330 -0.604", "H -1.959 1.961 -2.137", "H -3.301 0.967 -1.456", "H -1.656 1.366 0.024", "H 1.757 0.510 2.221", "H 2.071 1.854 1.545", "H 2.224 -3.707 -0.638", "H 1.173 -2.593 -0.922", "H 2.764 0.179 0.304", "H 2.654 -1.202 -0.420", "H 0.516 -2.877 1.056", "H -0.861 -2.193 0.907", "H 1.039 3.396 0.094", "H 0.082 2.608 1.013", "H 0.071 -1.101 2.387", "H -0.385 0.364 2.160"]}, "run_times": ["search by a learned potential (OrbMol-v2) plus a model of solvation (32 atoms): 1,215 s on 32 vCPUs (AMD EPYC).", "convergence of saddles, with the descents to their ends, by B3LYP-D4 in C-PCM water, in PySCF, 22 runs (32 atoms): 116 to 1,364 s each on 8 vCPUs (AMD EPYC, Intel Xeon).", "relaxation of the lowest candidates by B3LYP-D4 in C-PCM water, in PySCF, 5 runs (32 atoms): 58 to 577 s each on 8 vCPUs (AMD EPYC, Intel Xeon).", "vibrations by B3LYP-D4 in C-PCM water, in PySCF, 8 runs (32 atoms): 612 to 958 s each on 32 vCPUs (AMD EPYC, Intel Xeon).", "def2-TZVPD single points in PySCF, in four functionals in SMD water, and in ωB97M-V also in C-PCM and a vacuum, 9 runs (32 atoms): 602 to 1,226 s each on 8 vCPUs (AMD EPYC, Intel Xeon).", "search by a learned potential (OrbMol-v2) plus a model of solvation, 2 runs (11 to 21 atoms): 84 to 1,103 s each on 16 vCPUs (AMD EPYC).", "relaxation of the lowest candidates by B3LYP-D4 in C-PCM water, in PySCF, 5 runs (2 to 21 atoms): 12 to 281 s each on 4 vCPUs (AMD EPYC).", "vibrations by B3LYP-D4 in C-PCM water, in PySCF, 4 runs (2 to 11 atoms): 7 to 157 s each on 4 vCPUs (AMD EPYC).", "vibrations by B3LYP-D4 in C-PCM water, in PySCF (21 atoms): 340 s on 16 vCPUs (AMD EPYC).", "search by a learned potential (OrbMol-v2) plus a model of solvation, 3 runs (2 to 8 atoms): 11 to 142 s each on 4 vCPUs (AMD EPYC).", "def2-TZVPD single points in PySCF, in four functionals in SMD water, and in ωB97M-V also in C-PCM and a vacuum, 5 runs (2 to 21 atoms): 11 to 374 s each on 4 vCPUs (AMD EPYC)."]}